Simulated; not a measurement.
{"formula": "Rb2SrP2O6", "space_group": "C2/m", "property": "lattice thermal conductivity", "of": {"temperature_K": 300}, "method": {"name": "the phonons' Boltzmann equation with three-phonon, four-phonon and isotope scattering, and wave-like tunnelling between branches, on forces from r²SCAN", "program": "The DFT code, and phono3py 4.13, with our own scripts for the force constants, the four-phonon rates and the isotopes' scattering", "known_error": "In our test of r²SCAN near 300 K on 44 crystals that are bonded in three dimensions, it lay typically 13% above single crystals' measured values and 50% above polycrystals', and one in ten was off by a factor of 2. Our first tests had four-phonon rates from the quartic constants alone. With this record's method, on r²SCAN's or r²SCAN+rVV10's forces from the DFT code, 68 crystals' conductivities near 300 K lay a median of 12% above their measured values, and missed them by a factor of 1.3 on average. Most of those have no molecular ion."}, "notes": ["The crystal is taken as perfectly ordered, and any mixing of its elements on one kind of site, as in a solid solution, would usually lower the conductivity, and greatly if their masses differ widely.", "The conductivity is a mean over directions, for the perfect lattice as it is at 0 K, whether or not that survives to this temperature.", "The force constants were fitted to the forces in 128 randomly displaced supercells, with Born charges found by perturbation theory with r²SCAN.", "The strongest bonds set the cubic forces' share, which says little of a loosely held atom.", "The carriers' medians are weighted by the heat that each mode carries, and that of the free path needn't be the product of the other two. These medians follow whichever modes still carry the heat, so more scattering can raise them.", "Branches are counted from the lowest at each wavevector.", "The phonons' mesh has 810 wavevectors, and a listed mode's share of the heat is that of all its equivalent wavevectors together. The modes nearest Γ also stand for the longer waves that the mesh misses, so their shares, and those of the lowest frequencies, depend on the mesh.", "Tunnelling between branches is in the conductivity, and is left out of the shares of the heat and of the medians.", "An element's sites are numbered in the order in which the structure lists them.", "Wavevectors q are in the reciprocal axes of the conventional cell.", "The remaining notes are on the crystal's structure and ground state.", "The gap in r²SCAN is typically 20 to 30% too narrow, by our tests."], "structure": {"cell": {"a": 10.479, "b": 5.996, "c": 6.954, "beta": 122.39}, "sites": [["Rb", "4i", 0.2191, 0, 0.6938], ["Sr", "2a", 0, 0, 0], ["P", "4i", 0.4517, 0, 0.3162], ["O", "4i", 0.2795, 0, 0.1999], ["O", "8j", 0.0097, 0.2875, 0.2643]], "relaxed_in": "r²SCAN", "starting_structure": "a calculated one from the Alexandria database"}, "values": {"conductivity_W_per_m_K": 1.6, "conductivity_by_axis_W_per_m_K": {"a": 1.9, "b": 1.6, "c": 1.7}, "principal_conductivities_W_per_m_K": [1.4, 1.6, 1.9], "isotopically_pure_conductivity_W_per_m_K": 1.6, "conductivity_in_100_nm_grains_W_per_m_K": 1.4, "conductivity_by_axis_within_one_100_nm_grain_W_per_m_K": {"a": 1.7, "b": 1.4, "c": 1.5}, "frequency_below_which_heat_is_carried_in_100_nm_grains_cm-1": {"50%": 84, "90%": 531}, "percent_of_heat_by_the_lowest_three_branches_in_100_nm_grains": 40, "lattice_thermal_diffusivity_mm2_per_s": 0.88, "isochoric_heat_capacity_MJ_per_m3_K": 1.84, "heat_carriers": {"median_free_path_nm": 5.9, "median_speed_km_per_s": 2.1, "median_lifetime_ps": 3.0, "percent_of_heat_capacity_that_carries_half_the_heat": 2.7}, "frequency_below_which_heat_is_carried_cm-1": {"50%": 77, "90%": 528}, "percent_of_heat_by_frequency_cm-1": {"0 to 100": 59, "100 to 200": 19, "200 to 300": 2, "300 to 400": 1, "400 to 500": 1, "500 to 600": 12, "over 600": 4}, "percent_of_heat_by_branch": {"1": 13, "2": 17, "3": 16, "4": 4, "5": 4, "6": 4, "7 to 33": 43}, "modes_that_carry_the_most_heat": [{"branch": 3, "at": "q = (0, 1/9, 0)", "equivalent_wavevectors": 2, "frequency_cm-1": 33, "speed_km_per_s": 5.2, "lifetime_ps": 14, "percent_of_heat": 2.7}, {"branch": 3, "at": "q = (1/5, 0, −1/9)", "equivalent_wavevectors": 2, "frequency_cm-1": 35, "speed_km_per_s": 5.1, "lifetime_ps": 11, "percent_of_heat": 2.1}, {"branch": 3, "at": "q = (0, 1/9, 1/9)", "equivalent_wavevectors": 4, "frequency_cm-1": 45, "speed_km_per_s": 4.7, "lifetime_ps": 5.5, "percent_of_heat": 1.4}, {"branch": 3, "at": "q = (0, 0, 1/9)", "equivalent_wavevectors": 2, "frequency_cm-1": 29, "speed_km_per_s": 4.7, "lifetime_ps": 9.3, "percent_of_heat": 1.4}, {"branch": 2, "at": "q = (1/5, 0, −1/9)", "equivalent_wavevectors": 2, "frequency_cm-1": 23, "speed_km_per_s": 3.3, "lifetime_ps": 17, "percent_of_heat": 1.3}, {"branch": 3, "at": "q = (1/5, 1/9, −1/9)", "equivalent_wavevectors": 4, "frequency_cm-1": 49, "speed_km_per_s": 4.5, "lifetime_ps": 5.1, "percent_of_heat": 1.3}, {"branch": 2, "at": "q = (0, 1/9, 0)", "equivalent_wavevectors": 2, "frequency_cm-1": 22, "speed_km_per_s": 3.4, "lifetime_ps": 16, "percent_of_heat": 1.3}, {"branch": 2, "at": "q = (0, 1/9, 1/9)", "equivalent_wavevectors": 4, "frequency_cm-1": 24, "speed_km_per_s": 2.8, "lifetime_ps": 13, "percent_of_heat": 1.2}], "heat_capacity_weighted_anharmonic_linewidth_percent_of_frequency": 2.9, "cubic_forces_at_classical_thermal_displacements_percent_of_harmonic": 15, "four_phonon_percent_of_heat_carrying_phonons_scattering": 14, "tunnelling_percent_of_conductivity": 12}, "ground_state": {"method": "r²SCAN", "program": "dft", "energy_above_hull_meV_per_atom": 3, "magnetic_order": "none"}, "notes_on_the_results": {"notes": ["The isotopes' scattering is by Tamura's formula, with each atom's density of modes from our own sum over 30,303 wavevectors, in place of phono3py's widths.", "The four-phonon rates are our own sum of the golden rule. Beside the quartic constants, their amplitude has the cubic ones in second order, which cancel much of the quartic term where stiff bonds swing.", "Resonances, which the three-phonon rates already count, are subtracted from the four-phonon ones, and a rate that then falls below zero is set to zero.", "The direction of the lowest principal value lies 13° from the normal to a and b.", "The conductivity would be 16% higher without four-phonon scattering, and unchanged in the relaxation-time approximation.", "Our own correction for the longest sound waves, which phono3py's mesh samples poorly, gives 8% of the conductivity.", "The grains' walls are taken to scatter every phonon. The conductivity in grains includes 0.19 W/(m K) of tunnelling, which was calculated again with the walls' scattering added to the modes' widths. The values by axis within one grain include tunnelling.", "Tunnelling isn't calculated again for the mean values without four-phonon scattering and with one isotope of each element, but is held at 0.19 W/(m K).", "By the fitted force constants, the lowest optical mode at Γ is 60 cm⁻¹, with 55% of its kinetic energy on O (42% on O2 and 13% on O1), 35% on Rb and 11% on P; and the lowest mode of the waves that double the cell, at q = (0, 0, 1/2), is 33 cm⁻¹, with 44% of its kinetic energy on Rb, 32% on O (17% on O2 and 15% on O1) and 16% on Sr. Under 40 cm⁻¹ the fit can be off by tens of cm⁻¹, and can hide a weak instability. A mode can be low because its atoms are heavy, so these shares needn't show which atom is held most loosely.", "A separate calculation of its harmonic spectrum, by frozen waves, found no imaginary mode at its own wavevectors."]}, "run_times": {"this_property": ["Drawing of randomly displaced supercells: 1 s on 4 vCPUs (AMD EPYC).", "r²SCAN single point, 120 runs: from 10 s (33 atoms, 4 k-points) to 50 s (44 atoms, 2×2×2 k-mesh) on 4 vCPUs (Intel Xeon), summing to 53 min.", "r²SCAN single point, 12 runs (55 atoms): from 6 s to 20 s (both of those: 2×2×2 k-mesh) on 16 vCPUs, summing to 2.8 min.", "r²SCAN DFPT permittivity and Born charges with their ground state (11 atoms, 60 k-points, further k-points of its own for the field's response): 12 s on 16 vCPUs (Intel Xeon).", "phono3py and our own script, phonon Boltzmann transport with three-phonon scattering and randomly sampled four-phonon processes, after a fit of force constants to given forces (11 atoms, 810 three-phonon q-points): 15 min on 16 vCPUs (AMD EPYC).", "Together these used 8.2 vCPU-hours."]}}